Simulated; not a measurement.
{"series": "Rh(CH2CHCH2)2* + O* → Rh(CH2CHCH2)* + CH2CH(CH2)O*, on the clean faces of conductors", "what_changes": "the face", "about": "These values are gathered from the members' own records, and the series may have further members that aren't given here. A pair of members is compared in the methods that have both. The methods disagree on it if two put it in opposite orders, each by more than any stated margin, and it's otherwise too close to tell if one is within that margin. Signs are counted likewise. A percentage is null where the mean size is within the margin. Agreement between methods doesn't show that they're right.", "quantities": [{"quantity": "the reaction's energy, in eV", "methods_and_checks": ["Plane-wave PAW DFT. rev-vdW-DF2 made the structures and vibrations, from starts that learned potentials proposed, and r²SCAN+rVV10, optB88-vdW and RPBE are single points on those structures. optB88-vdW is close kin to rev-vdW-DF2, so their agreement shows little, and RPBE has no dispersion, so it binds large fragments too weakly. A star marks what is adsorbed. Each fragment is alone in its cell on a clean face, where a film that grows is crowded and rough. Energies are electronic, with no zero-point energy unless they say so. Against 9 binding energies of H, O and small molecules on Ru, Rh and Ir, derived from measurements, the mean absolute error was 0.33 eV (29% of the mean size) in rev-vdW-DF2, 0.49 (43%) in r²SCAN+rVV10, 0.33 (29%) in optB88-vdW and 0.29 (25%) in RPBE. In rev-vdW-DF2, all of them were too strong. RPBE's error is mostly that of NH₃ and two alkanes, which it binds too weakly or not at all. In rev-vdW-DF2, 7 differences between them of over 0.2 eV (0.61 on average) were 25% off, and 100% had the right sign. So rev-vdW-DF2 missed our pass mark (0.2 eV and 25%, with differences under 50% off and 85% right in sign). Trends between faces are barely tested. No measured case had a halogen, a precursor or a large ligand, or was on Mo or a compound. In all 26 whole reactions that were checked against tabulated enthalpies (of metal halides, carbonyls and RuO₄), all four methods put the way from the gaseous precursor to the film too far uphill, by a mean 1.6 to 1.9 eV a molecule (47% to 57% of the mean size). Their spread doesn't show this error, and how it's shared among the steps is unknown."], "members": [{"member": "Rh(100)", "rev-vdW-DF2": 0.55, "r²SCAN+rVV10": 0.7, "optB88-vdW": 0.45, "RPBE": 0.45}, {"member": "Rh(211)", "rev-vdW-DF2": 0.84, "r²SCAN+rVV10": 0.85, "optB88-vdW": 0.85, "RPBE": 0.89}], "agreement": {"margin": 0.05, "all methods but RPBE": {"on_each_member's_sign": {"agree": 2, "disagree": 0}, "on_each_pair's_order": {"agree": 1, "disagree": 0}}, "all methods": {"on_each_member's_sign": {"agree": 2, "disagree": 0}, "on_each_pair's_order": {"agree": 1, "disagree": 0}}, "r²SCAN+rVV10 against rev-vdW-DF2": {"on_each_member's_sign": {"agree": 2, "disagree": 0}, "on_each_pair's_order": {"agree": 1, "disagree": 0}, "mean_difference": 0.08, "mean_absolute_difference_as_percent_of_the_mean_size": 11.5, "mean_absolute_difference_in_changes_between_members_as_percent_of_their_mean_size": 48.3}, "optB88-vdW against rev-vdW-DF2": {"on_each_member's_sign": {"agree": 2, "disagree": 0}, "on_each_pair's_order": {"agree": 1, "disagree": 0}, "mean_difference": -0.045, "mean_absolute_difference_as_percent_of_the_mean_size": 7.9, "mean_absolute_difference_in_changes_between_members_as_percent_of_their_mean_size": 37.9}, "RPBE against rev-vdW-DF2": {"on_each_member's_sign": {"agree": 2, "disagree": 0}, "on_each_pair's_order": {"agree": 1, "disagree": 0}, "mean_difference": -0.025, "mean_absolute_difference_as_percent_of_the_mean_size": 10.8, "mean_absolute_difference_in_changes_between_members_as_percent_of_their_mean_size": 51.7}}}, {"quantity": "the barrier, as the rise from the reactants to the highest of them, the top and the products, in eV", "methods_and_checks": ["Plane-wave PAW DFT. rev-vdW-DF2 made the structures and vibrations, from starts that learned potentials proposed, and r²SCAN+rVV10, optB88-vdW and RPBE are single points on those structures. optB88-vdW is close kin to rev-vdW-DF2, so their agreement shows little, and RPBE has no dispersion, so it binds large fragments too weakly. A star marks what is adsorbed. Each fragment is alone in its cell on a clean face, where a film that grows is crowded and rough. Energies are electronic, with no zero-point energy unless they say so. Against 15 barriers of small molecules on Ru, Rh, Ir and NiAl, derived from measurements (three are those of functionals that match molecular beams, one of them RPBE), the mean absolute error was 0.41 eV (46% of the mean size) in rev-vdW-DF2, 0.50 (55%) in r²SCAN+rVV10, 0.35 (39%) in optB88-vdW and 0.16 (18%) in RPBE. On average rev-vdW-DF2 put the 7 from the gas 0.56 eV (77%) too low, the 5 splittings on the surface 0.29 eV (31%) too low and the 3 recombinations 0.28 eV (22%) too high. In rev-vdW-DF2, 29 differences between them of over 0.2 eV (0.87 on average) were 58% off, and 86% had the right sign. So rev-vdW-DF2 missed our pass mark (0.2 eV and 25%, with differences under 50% off and 85% right in sign). RPBE met it. Trends between faces are barely tested. No measured case had a halogen, a precursor or a large ligand, or was on Mo or a silicide. In all 26 whole reactions that were checked against tabulated enthalpies (of metal halides, carbonyls and RuO₄), all four methods put the way from the gaseous precursor to the film too far uphill, by a mean 1.6 to 1.9 eV a molecule (47% to 57% of the mean size). Their spread doesn't show this error, and how it's shared among the steps is unknown."], "members": [{"member": "Rh(100)", "note": "On the lowest proposed path DFT couldn't converge this step's saddle, so the barrier is only an estimate, which may be too high or too low.", "rev-vdW-DF2": 1.17, "r²SCAN+rVV10": 1.39, "optB88-vdW": 1.05, "RPBE": 1.07}, {"member": "Rh(211)", "note": "On the lowest proposed path DFT couldn't converge this step's saddle, so the barrier is only an estimate, which may be too high or too low. ", "r²SCAN+rVV10": 2.57, "optB88-vdW": 2.45, "RPBE": 2.7}]}]}